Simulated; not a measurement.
{"defect": "La in place of Si", "place": "2.8 Å from the electrode's outer plane at interface 1", "stack": "amorphous SiO₂ between Ru(0001) electrodes with 1.1 more O per nm²", "series": ["La in place of the oxide's cation, in a stack of amorphous SiO₂ between Ru(0001) electrodes with 1.1 more O per nm², by its depth", "Impurities in place of the oxide's cation at interface 1, in a stack of amorphous SiO₂ between Ru(0001) electrodes with 1.1 more O per nm², by the element", "La in place of the oxide's cation at the interface, for amorphous SiO₂ between electrodes, by the electrode"], "model": "The clean cell has 185 atoms and an area of 95 Å², with sides of 9.8 and 9.8 Å. It repeats the electrode and the oxide with no vacuum, so it's a shorted capacitor with two interfaces, whose outer planes of metal are 21.1 Å apart. The electrode is 5 atomic planes of hcp Ru(0001). It has r²SCAN's lattice. The oxide has 1 O atom beyond its formula for each interface. The learned potential PET-MAD melted the oxide and cooled it over 19 ps to its bulk's density, with springs that kept the electrode whole, the silica fully bonded and the layers from mixing. r²SCAN took the lowest of 2 such stacks, tried 14 local disturbances on it (none of the last round lowered it by over 0.06 eV), and relaxed its atoms and period. A later switch of two bonds lowered it by 0.7 eV, and is included. It is one model, and a real interface has many structures. A barrier comes from a straight line through the oxide's inner potentials, extended towards the metal, though in a glass they can bend. ", "method": "Plane-wave PAW DFT, with waves that fade out about a cutoff of 510 eV and end at 561, a shifted 2×2×1 k-mesh and 0.2 eV of Gaussian smearing, extrapolated to none. The meta-GGA r²SCAN relaxed all the atoms. The screened hybrid HSE06, the meta-GGA LAK and the GGA PBEsol are single points on its structures. Each functional's last run had a search for lower electronic states, and a free spin unless a note says otherwise. A hybrid gives the oxide the widest gap of these, and is the least suited to the metal. The learned potential PET-MAD relaxed 13 starts at this site. r²SCAN relaxed 3 of the resulting forms. Before r²SCAN's lowest form was chosen, another learned potential relaxed 64 distortions of the best so far, and r²SCAN relaxed 3 of the new forms that it gave. The lattice is the clean stack's. Every formation energy includes r²SCAN's step to a 4×4×1 mesh, which is −0.12 eV. The oxide's band edges are its bulk's in the same functional, lined up by the potential at its inner atoms. A glass's lie in the tails of its bands. The cell is neutral, so any charge on the defect comes from the electrodes, whose Fermi level sets it. Every value is for this cell's 10.5 × 10¹³ defects per cm², with no correction to a lone defect. Inside the oxide that density favours smaller charges, lowers a positive defect's levels and raises a negative one's. No value has vibrations or temperature.", "known_errors": "Against 10 measured barriers for electrons, in stacks with stoichiometric interfaces, HSE06 was 1.34 eV off on average (42% of their size), mostly too low. That failed our check, as it did no better between like cases than predicting no change. Against 8 measured barriers for electrons, in stacks with oxidised interfaces, HSE06 was 0.80 eV off on average (25% of their size), mostly too low. That failed our check, as it did no better between like cases than predicting no change. A defect's shift of the barrier had the measured sign in 9 of 9 cases in HSE06, as a median over sites, though 7 of those medians were under 0.1 eV. No formation energy or size of a shift was checked. Where this model's barriers differ from a real gate's, a defect inside the oxide can take another charge there, and its energy differs by about its charge times that. In r²SCAN, doubling the cell's area (at one k-point) lowered the formation energies of charged defects inside the oxide by 0.07 to 0.21 eV in HfO₂ (four cases, averaging 3.5% of their mean size) and by 0.4 to 0.5 eV in SiO₂ (three, 23%). It moved two in amorphous Al₂O₃ by −0.1 and +0.7 eV, the second of which had rebuilt the small cell's glass, and two at an interface by up to 0.06 eV. A harder search, from other random starts, agreed within 0.02 eV in 22 of 23 sampled cases, and lowered one O vacancy in a glass by 1.4 eV (23%). Both used only PET-MAD. Further starts from another learned potential lowered 5 of 50 cases by over 0.1 eV, by a median of 0.4 eV (19%) and up to 4.8, and the method says whether this case had those. No search annealed, so a lower form can still be missed, above all in a glass.", "notes": ["In r²SCAN O181 has left its site, 2.0 Å from the electrode's outer plane at interface 1, for a place 1.9 Å away and 1.2 Å from the electrode's outer plane at interface 1. So the values are of the defect together with that rearrangement.", "With a free spin HSE06 makes a false magnet of this electrode (0.32 μB on its average atom), so its values here have no spin."], "conventions": "A formation energy exchanges atoms with double hcp La and Si. A solid element has its r²SCAN structure and no spin, and a hybrid's energy for a metal is a doubtful zero. Edges and peaks count from the Fermi level, and the near atoms' places from the defect, with z rising through the oxide from interface 1 to 2. The barrier runs from the Fermi level to the oxide's conduction edge. The bands' shift fades towards a far electrode because the two are shorted. The barrier's shift follows that of the bands back to the nearer interface, and a positive one raises the electrode's effective work function. A peak is one in the density of Kohn–Sham states on the oxide's atoms near the defect, between −5 and +2.8 eV, and isn't a charge transition level. An orbital of both spins that lay wholly on those atoms would count as two states.", "the_site_in_the_clean_stack_in_r²SCAN": [{"atom": "Si127", "bonds_angstrom": ["O 1.61", "O 1.62", "O 1.64", "O 1.65"], "bader_charge": 3.34}], "formation_energy_eV": {"HSE06": -1.84, "LAK": -1.77, "r²SCAN": -1.85, "PBEsol": -1.93}, "electron_barrier_of_the_clean_interface_eV": {"HSE06": 3.34, "LAK": 2.76, "r²SCAN": 3.07, "PBEsol": 2.79}, "shift_of_that_barrier_eV": {"HSE06": 0.34, "LAK": 0.28, "r²SCAN": 0.29, "PBEsol": 0.31}, "agreement_of_the_functionals": {"formation_energy": "the same sign in all, with a spread of 0.16 eV, or 9% of its mean size", "shift_of_the_barrier": "the same sign in all, with a spread of 0.06 eV, or 20% of its mean size"}, "relaxed_structure": {"r²SCAN": {"bonds_angstrom": {"La186": {"O184": 2.19, "O139": 2.25, "O165": 2.4, "O181": 2.61, "O86": 2.91}}, "new_bonds_between_host_atoms_angstrom": {"Ru67–O181": 2.05, "Ru68–O181": 2.06, "Ru73–O165": 2.1}, "largest_move_of_a_host_atom_angstrom": {"within 5 Å": 1.88, "beyond": 0.7}, "near_atoms_angstrom": {"La186": [0.0, 0.0, 0.0], "O184": [-1.97, 0.15, 0.94], "O139": [1.91, 0.96, 0.71], "O165": [-0.91, 1.72, -1.4], "O181": [1.24, -1.69, -1.55], "O86": [0.71, 0.19, 2.81], "Si122": [2.23, 0.51, 2.19], "Ru71": [-0.28, -1.33, -2.87], "Ru70": [0.46, 1.36, -2.92], "Ru74": [-2.04, 0.67, -2.84], "Si104": [-2.93, 0.92, 1.93], "Ru67": [2.45, -0.57, -2.79], "O88": [3.08, -0.9, 2.25], "O178": [-0.49, -2.13, 3.47], "Si153": [0.16, -0.69, 4.05], "O94": [-2.36, 0.83, 3.44], "O113": [-3.08, 2.51, 1.54]}}}, "other_minima_without_the_electronic_search": {"r²SCAN": [{"eV_higher": 0.11, "bonded_to": "four O"}, {"eV_higher": 0.3, "bonded_to": "five O"}, {"eV_higher": 0.4, "bonded_to": "four O and one Ru"}]}, "electrons": {"HSE06": {"oxide_edges_nearest_the_defect_in_the_clean_stack_eV": {"valence": -4.13, "conduction": 3.34}, "those_edges_as_the_layer_of_defects_shifts_them_eV": {"valence": -3.84, "conduction": 3.63}, "peaks_that_it_adds_in_that_gap": [{"eV": -3.64, "state": "filled", "states_on_the_near_atoms": 4.7, "mostly_on": ["O184", "O139"]}], "bader_electrons_gained_by_the_electrode": -0.28, "bader_charges": {"La186": 2.17, "O184": -1.55, "O139": -1.55, "O165": -1.05, "O181": -1.05, "O86": -1.67}, "their_changes_from_the_clean_stack": {"O184": 0.12, "O139": 0.13, "O165": 0.33, "O181": 0.35, "O86": 0.0}, "shift_of_the_oxide's_bands_eV_by_distance_from_that_interface": {"6 Å": 0.29, "9 Å": 0.2, "11 Å": 0.13, "14 Å": 0.07, "17 Å": 0.02}}, "LAK": {"oxide_edges_nearest_the_defect_in_the_clean_stack_eV": {"valence": -3.46, "conduction": 2.76}, "those_edges_as_the_layer_of_defects_shifts_them_eV": {"valence": -3.23, "conduction": 2.99}, "peaks_that_it_adds_in_that_gap": [{"eV": -3.08, "state": "filled", "states_on_the_near_atoms": 4.6, "mostly_on": ["O184", "O139"]}], "bader_electrons_gained_by_the_electrode": -0.31, "bader_charges": {"La186": 2.14, "O184": -1.56, "O139": -1.56, "O165": -1.08, "O181": -1.08, "O86": -1.7}, "their_changes_from_the_clean_stack": {"O184": 0.14, "O139": 0.15, "O165": 0.34, "O181": 0.35, "O86": 0.0}, "spin_on_the_near_atoms_muB": 0.0, "shift_of_the_oxide's_bands_eV_by_distance_from_that_interface": {"6 Å": 0.24, "9 Å": 0.16, "11 Å": 0.1, "14 Å": 0.05, "17 Å": 0.0}}, "r²SCAN": {"oxide_edges_nearest_the_defect_in_the_clean_stack_eV": {"valence": -3.3, "conduction": 3.06}, "those_edges_as_the_layer_of_defects_shifts_them_eV": {"valence": -3.05, "conduction": 3.31}, "peaks_that_it_adds_in_that_gap": [{"eV": -2.94, "state": "filled", "states_on_the_near_atoms": 5.1, "mostly_on": ["O184", "O139"]}], "bader_electrons_gained_by_the_electrode": -0.28, "bader_charges": {"La186": 2.12, "O184": -1.54, "O139": -1.54, "O165": -1.04, "O181": -1.03, "O86": -1.68}, "their_changes_from_the_clean_stack": {"O184": 0.14, "O139": 0.15, "O165": 0.35, "O181": 0.36, "O86": 0.0}, "spin_on_the_near_atoms_muB": 0.0, "shift_of_the_oxide's_bands_eV_by_distance_from_that_interface": {"6 Å": 0.25, "9 Å": 0.17, "11 Å": 0.11, "14 Å": 0.06, "17 Å": 0.01}}, "PBEsol": {"oxide_edges_nearest_the_defect_in_the_clean_stack_eV": {"valence": -2.85, "conduction": 2.78}, "those_edges_as_the_layer_of_defects_shifts_them_eV": {"valence": -2.59, "conduction": 3.04}, "peaks_that_it_adds_in_that_gap": "none found", "bader_electrons_gained_by_the_electrode": -0.27, "bader_charges": {"La186": 2.04, "O184": -1.49, "O139": -1.48, "O165": -0.97, "O181": -0.97, "O86": -1.64}, "their_changes_from_the_clean_stack": {"O184": 0.14, "O139": 0.16, "O165": 0.35, "O181": 0.36, "O86": 0.0}, "spin_on_the_near_atoms_muB": 0.0, "shift_of_the_oxide's_bands_eV_by_distance_from_that_interface": {"6 Å": 0.26, "9 Å": 0.18, "11 Å": 0.12, "14 Å": 0.06, "17 Å": 0.01}}}, "run_times": ["search of the defect's forms with the learned potential PET-MAD (185 atoms): 193 s on 16 vCPUs (Intel Xeon).", "relaxation with r²SCAN, 8 runs (185 atoms): 163 to 520 s each on 16 vCPUs (AMD EPYC, Intel Xeon).", "single point with r²SCAN, 4 runs (185 atoms): 195 to 1,068 s each on 16 vCPUs (AMD EPYC, Intel Xeon).", "relaxations with a learned potential, and not DFT (185 atoms): 11 s on one shared H100.", "single point with HSE06, 2 runs (185 atoms): 43 to 1,002 s each on one H200.", "single point with HSE06 (185 atoms): 47 s on one H100.", "single point with LAK, 2 runs (185 atoms): 747 to 1,728 s each on 16 vCPUs (AMD EPYC, Intel Xeon).", "single point with PBEsol, 2 runs (185 atoms): 274 to 516 s each on 16 vCPUs (AMD EPYC, Intel Xeon)."]}